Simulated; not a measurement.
{"formula": "TiPtGa2", "space_group": "Cmcm", "property": "Bader charges", "method": {"name": "r²SCAN, with Bader's analysis of the density", "program": "our DFT code", "known_error": "In our tests on over 100 crystals, our DFT code's and VASP's mean charges of an element differed by 0.01 e in the median, and by about 0.3 e at most, in perchlorates, where our DFT code's match a calculation with all the electrons."}, "notes": ["A Bader charge is not an oxidation state: in a salt it's usually smaller, and in an alloy it also counts how the atoms share the space.", "Our own script averages the atoms' charges, and gives any maximum of the density on a bond between two like atoms of a non-metal or metalloid to those atoms.", "Electrons between the atoms, as in an electride, count as an atom's unless the density has a maximum there.", "The values leave out spin–orbit coupling."], "caution": "The crystal's structure or ground state is in some doubt; see the notes after the results.", "structure": {"cell": {"a": 4.121, "b": 9.682, "c": 6.356}, "sites": [["Ti", "4c", 0, 0.0816, 0.25], ["Pt", "4c", 0, 0.8005, 0.25], ["Ga", "8f", 0, 0.3744, 0.0413]], "relaxed_in": "r²SCAN", "starting_structure": "a calculated one from the Alexandria database"}, "values": {"mean_charges_e": {"Ti": 1.42, "Pt": -1.67, "Ga": 0.13}, "mean_basin_volumes_Å3": {"Ti": 11.4, "Pt": 22.8, "Ga": 14.6}}, "ground_state": {"method": "r²SCAN", "program": "our DFT code", "energy_above_hull_meV_per_atom": 68, "magnetic_order": "ferromagnetic", "kind_of_order_is_decided_in_this_method": false}, "notes_on_the_results": {"notes": ["The remaining notes are on the crystal's structure and ground state.", "The magnetic order is undecided, since the lowest states are too close to rank with confidence. DFT often gives a metal weak moments that the real one lacks, so this one's may not be real."]}, "run_times": {"this_property": ["Our DFT code, r²SCAN single point with Bader charges (8 atoms, 768 k-points, spin-polarised): 22 s on 16 vCPUs (AMD EPYC)."]}}